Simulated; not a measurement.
{"step": "AlH3(N(CH3)3)* → AlH3* + N(CH3)3*", "covered_by": "Al*, 4 in the cell, or 3.9 a nm²", "face": "IrAl(110)", "about": "Part of a network of reactions for the thermal atomic layer deposition of IrAl on itself. The slab was cut from the crystal at rev-vdW-DF2's lattice (a = 3.006 Å), and is 6.5 Å thick, with its lowest 50% of atoms held and Al and Ir outermost. In rev-vdW-DF2 it had the lowest surface energy, by only 1 to 3%, of 8 endings of 5 low-index faces that aren't polar, each in its smallest cell, at chemical potentials midway between those of the film's equilibria with its two neighbouring solids. In rev-vdW-DF2's tests of this slab with Cl, CO and an adatom, a finer k-mesh than the energies' moved an energy of adsorption by up to 0.04 eV (2.2%), a wider cell (where the site was the same) by 0.02 eV (1.0%), and more held layers by 0.08 eV (4.1%), where the percentages are of those energies' mean size.", "method": "Plane-wave PAW DFT in our DFT code. rev-vdW-DF2 made the structures and vibrations, from starts that learned potentials proposed, and r²SCAN+rVV10, optB88-vdW and RPBE are single points on those structures. optB88-vdW is close kin to rev-vdW-DF2, so their agreement shows little. RPBE has no dispersion, so it binds large fragments too weakly, to the slab and to each other. A star marks what is adsorbed. Energies are electronic, with no zero-point energy unless they say so. PET-MAD ran with D3 dispersion. The slab is Al32Ir32, with its lowest 32 atoms held, in a cell of 1.02 nm² by 27.5 Å, with a dipole correction. Its k-mesh is 2×2 shifted for structures and 3×3 for energies, which are extrapolated from a Gaussian smearing of 0.2 eV. Each energy had a search for lower electronic states. rev-vdW-DF2's also tested for a magnet, and the other methods have spin only where it found one. In a bond or a structure the slab's atoms are marked (s) and the layer's (l), and z is from the slab's highest atom under the layer alone. Atoms count as bonded within 1.22 times the sum of their covalent radii plus 0.1 Å, and hollows of different stacking aren't told apart. Wavenumbers are with the slab held still, so by the reduced mass the stretch of a bond to one of its atoms is too low, by up to about half where that atom is much the lighter. The layer is held still too, so the stretch of a heavy atom's bond to one of its light atoms can be several times too low. The layer serves as the surface. Its atoms stay near their places in the lowest arrangement found in which all touch the slab, and none of the slab's moves by over about 1.8 Å. Each energy is taken against that layer alone. Whatever the equation names is added to the whole layer. Whether such a layer would form, or last at a process's temperature, isn't tested here. Each reactant and product is at its lowest found, in a cell of its own with the whole layer.", "the_layer_alone_in_rev-vdW-DF2": {"copies_by_their_bonds": {"Al to 2 Al and 2 Ir": 4}}, "search": "The learned potential PET-MAD began 36 scans and 80 guesses with the bonds half made, and refined the lowest. Another search began from a low pose of AlH3(N(CH3)3)* that DFT had relaxed, and DFT also tried pulling that apart. DFT tried only the lowest few paths, and a lower one may exist. Moves between sites are taken to be faster than the step.", "known_errors": ["Against 15 barriers of small molecules on Ru, Rh, Ir and NiAl, derived from measurements (three are those of functionals that match molecular beams, one of them RPBE), the mean absolute error was 0.41 eV (46% of the mean size) in rev-vdW-DF2, 0.50 (55%) in r²SCAN+rVV10, 0.35 (39%) in optB88-vdW and 0.16 (18%) in RPBE. On average rev-vdW-DF2 put the 7 from the gas 0.56 eV (77%) too low, the 5 splittings on the surface 0.29 eV (31%) too low and the 3 recombinations 0.28 eV (22%) too high. In rev-vdW-DF2, 29 differences between them of over 0.2 eV (0.87 on average) were 58% off, and 86% had the right sign. So rev-vdW-DF2 missed our pass mark (0.2 eV and 25%, with differences under 50% off and 85% right in sign). RPBE met it. Trends between faces are barely tested. No measured case had a halogen, a precursor or a large ligand, or was on Mo or a silicide.", "In all 26 whole reactions that were checked against tabulated enthalpies (of metal halides, carbonyls and RuO₄), all four methods put the way from the gaseous precursor to the film too far uphill, by a mean 1.6 to 1.9 eV a molecule (47% to 57% of the mean size). Their spread doesn't show this error, and how it's shared among the steps is unknown.", "That check is of clean faces. Among spectators only two values were checked, water's binding among O on Ru and CO's barrier to burning among O on Rh (with 0.44 of a layer, against the measured 0.5), and the mean absolute error was 0.18 eV (20% of the mean size) in rev-vdW-DF2, 0.33 (37%) in r²SCAN+rVV10, 0.18 (21%) in optB88-vdW and 0.27 (30%) in RPBE. These are too few for a pass.", "A lower arrangement may exist. A fragment that is no step's reactant has seldom had such a start.", "Of 161 random states and tops on covered faces, a search twice as long from another seed found one lower by over 0.1 eV for 29 (18%), by 1.12 eV at most, and only a higher one for 25. It found one for 1 of the 2 that had none.", "In 14 random cases with no spin in the narrower cells, VASP's r²SCAN+rVV10 gave the saddles' heights over their two ends within 0.008 eV of this program's on average (1.0% of their mean size), and 0.04 eV at worst."], "outcome": "On the lowest proposed path DFT couldn't converge this step's saddle, so the barrier is only an estimate, which may be too high or too low. The top is no stationary point: DFT relaxed it with its reacting coordinates held where PET-MAD's path was highest, and with springs on any other bond within the adsorbate that was about to part. ", "top_above_the_reactants_eV": {"clean": {"rev-vdW-DF2": 0.89, "r²SCAN+rVV10": 1.0, "optB88-vdW": 0.88, "RPBE": 0.71}}, "top_above_the_free_molecule_eV": {"clean": {"rev-vdW-DF2": -2.77, "r²SCAN+rVV10": -3.23, "optB88-vdW": -2.61, "RPBE": -2.04}}, "in_rev-vdW-DF2": {"apart": {"AlH3(N(CH3)3)*": "Al to 3 Al and 1 Ir; H to 1 Al (×3)"}, "at_the_top": {"bonds_to_the_slab_Å": {"Al1–Al(l)": [2.62, 2.62], "H15–Al(l)": [1.68], "H16–Al(l)": [1.68]}, "own_bonds_Å": {"C2–N6": 1.47, "N6–C7": 1.47, "N6–C11": 1.47, "Al1–H15": 1.9, "Al1–H16": 1.9, "Al1–H17": 1.6}, "bader_charge_e": -1.19, "bader_charges_e": {"Al1": 1.29, "C2": 0.32, "N6": -1.03, "C7": 0.3, "C11": 0.32}, "work_function_eV": {"the_layer_alone": 4.16, "with_it": 3.62}, "wavenumbers_cm-1": "95i 39 49 55 78 128 137 209 228 256 289 294 398 409 414 427 448 462 585 762 811 858 1010 1013 1036 1086 1087 1185 1246 1249 1390 1392 1426 1428 1430 1431 1452 1454 1455 1478 1500 1821 2863 2870 2877 2971 2988 2991 3016 3032 3034"}}, "doubts": ["Some of these results are doubtful; see the notes after them."], "notes_on_the_results": {"doubts": ["AlH3(N(CH3)3)* moves an atom of the slab or the layer by 0.87 Å, so it doesn't simply lie on the face as that was cut.", "On PET-MAD 23 of 112 starts of AlH3(N(CH3)3)* on the clean face broke up, so it may split as it lands. Its state is only the lowest that stayed whole."]}, "run_times": ["a search for a fragment's layers with the learned potential PET-MAD (84 atoms): 885 s on 16 vCPUs (AMD EPYC).", "anneals by molecular dynamics, and relaxations with a learned potential, and not DFT (68 atoms): 103 s on one shared H100.", "relaxations with a learned potential, and not DFT (68 atoms): 1 s on one shared H100.", "rev-vdW-DF2 relaxation of a slab in our DFT code, 4 runs (68 atoms): 38 to 52 s each on 16 vCPUs (AMD EPYC).", "rev-vdW-DF2 single point on a slab in our DFT code, with a search for lower electronic states, 4 runs (68 to 85 atoms): 19 to 460 s each on 16 vCPUs (AMD EPYC, Intel Xeon).", "a search for a fragment's poses with the learned potential PET-MAD (85 atoms): 779 s on 16 vCPUs (Intel Xeon).", "a search for a step's saddles with the learned potential PET-MAD, 2 runs (85 atoms): 1,374 to 4,253 s each on 16 vCPUs (AMD EPYC, Intel Xeon).", "rev-vdW-DF2 search for a saddle and its ends in our DFT code, with the learned potential PET-MAD choosing the steps, 3 runs (85 atoms): 1,615 to 6,802 s each on 16 vCPUs (AMD EPYC, Intel Xeon).", "r²SCAN+rVV10 single point on a slab in our DFT code, with a search for lower electronic states, 2 runs (68 to 85 atoms): 210 to 374 s each on 16 vCPUs (Intel Xeon).", "optB88-vdW single point on a slab in our DFT code, with a search for lower electronic states, 2 runs (68 to 85 atoms): 30 to 104 s each on 16 vCPUs (AMD EPYC, Intel Xeon).", "RPBE single point on a slab in our DFT code, with a search for lower electronic states, 2 runs (68 to 85 atoms): 40 to 55 s each on 16 vCPUs (Intel Xeon).", "rev-vdW-DF2 relaxation of a held top in our DFT code, with the learned potential PET-MAD choosing the steps (85 atoms): 79 s on 16 vCPUs (AMD EPYC).", "rev-vdW-DF2 force constants of an adsorbate by finite differences in our DFT code, 3 runs (85 atoms): 392 to 895 s each on 16 vCPUs (AMD EPYC, Intel Xeon)."]}